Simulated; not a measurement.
{"formula": "EuZnSbF", "space_group": "P4/nmm", "property": "electric field gradients and quadrupole couplings", "method": {"name": "r²SCAN", "program": "dft", "known_error": "In our tests on 74 crystals, none a known magnet or with a U, 83 quadrupole couplings lay typically 10% from the measured ones, but small ones can be far off, and in four salts with nearly degenerate d orbitals Fe's Mössbauer splittings were mostly 1.6 to 3 times too large."}, "notes": ["The gradients are for atoms at rest. Vzz is the tensor's principal value of largest size. A coupling is the size of eQVzz/h, for the isotope's tabulated quadrupole moment Q (Stone, IAEA, INDC(NDS)-0833, 2021).", "Spin–orbit coupling is left out, which can move the gradients at and beside Eu and Sb. In our tests it moved some heavy elements' by next to nothing, and Bi's in Bi₂Se₃ by over half.", "We haven't compared a gradient at Eu with measurement, so the known error doesn't cover it.", "The gradients are those of the magnetic state, whose order, uneven filling of the orbitals or slight distortion can give a site a gradient or an asymmetry that the structure's symmetry forbids. Where it makes a site's atoms differ, the largest is given. An NQR line leaves out the hyperfine field of that order, which would split it.", "The remaining notes are on the crystal's structure and ground state.", "r²SCAN can make the volume of a compound of divalent Eu 5% too small.", "r²SCAN puts europium's filled 4f states too high, so the real gap may be much wider than r²SCAN's.", "r²SCAN can choose the wrong magnetic order, or give one to a crystal that really has none."], "caution": "The crystal's structure or ground state is in some doubt; see the notes after the results.", "structure": {"origin_choice": 2, "cell": {"a": 4.271, "c": 9.325}, "sites": [["Eu", "2c", 0.25, 0.25, 0.3564], ["Zn", "2a", 0.75, 0.25, 0], ["Sb", "2c", 0.25, 0.25, 0.8188], ["F", "2b", 0.75, 0.25, 0.5]], "relaxed_in": "r²SCAN", "starting_structure": "a calculated one from the Open Quantum Materials Database"}, "values": {"sites": {"Eu": {"Vzz_1e21_V_per_m2": 7.1, "asymmetry": 0.01, "isotope": "151Eu", "quadrupole_coupling_size_MHz": 155, "highest_NQR_line_MHz": 46.5}, "Zn": {"Vzz_1e21_V_per_m2": -1.37, "asymmetry": 0.01, "isotope": "67Zn", "quadrupole_coupling_size_MHz": 4.05, "highest_NQR_line_MHz": 1.22}, "Sb": {"Vzz_1e21_V_per_m2": 1.36, "asymmetry": 0.11, "Vzz_axis": "along c", "isotope": "121Sb", "quadrupole_coupling_size_MHz": 17.8, "highest_NQR_line_MHz": 5.33}, "F": {"Vzz_1e21_V_per_m2": -0.53, "asymmetry": 0.03}}}, "ground_state": {"method": "r²SCAN", "program": "dft", "energy_above_hull_meV_per_atom": 0, "magnetic_order": "antiferromagnetic", "kind_of_order_is_decided_in_this_method": false}, "notes_on_the_results": {"notes": ["By Löwdin's projections, Sb's p orbital along the axis of Vzz holds 1.46 electrons, and the two across it 1.44 each on average. These counts move charge from anions to cations, so they compare only between sites with like neighbours, and to about 0.03 electron. In our tests an imbalance of under 0.2 electron followed the gradient poorly.", "The remaining notes are on the crystal's structure and ground state.", "Going by its formulas, the lowest mixture of competing phases holds more trivalent Eu than the crystal does. r²SCAN binds that ion too weakly, and so puts the crystal too low against that mixture.", "The magnetic order is undecided, since the lowest states are too close to rank with confidence."]}, "run_times": {"this_property": ["r²SCAN single point with electric field gradients, 2 runs (16 atoms, spin-polarised): 60 s (256 k-points) and 2.3 min (576 k-points) on 16 vCPUs (AMD EPYC).", "r²SCAN single point (16 atoms, 256 k-points, spin-polarised): 75 s on 16 vCPUs (AMD EPYC).", "Together these used 72 vCPU-minutes."]}}